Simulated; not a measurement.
{"formula": "YCuSi3", "space_group": "P2/m", "property": "relaxed structure and formation energy", "method": {"name": "r²SCAN", "program": "dft", "known_error": "On alloys and other crystals with few anions or none in our tests, it missed measured formation enthalpies by 0.05 eV per atom and volumes by 1.5% on average. Its competing phases and elements may have used any of our builds. Put on one zero, their energies agreed within 0.13 meV per atom in nine of ten, but about one magnetic run in fifty ended in another state."}, "notes": ["A learned potential took the relaxation's first steps, and DFT finished it. No distortion of lower symmetry was looked for, except any that an order of spins or orbitals brings, so the crystal may be unstable against one.", "The hull is built from a list of measured and predicted phases of these elements, in the same method. Most of those were relaxed by a learned potential and then loosely by DFT, which in a few left the potential's cell as it was.", "In our tests the cohesive energies of 22 transition metals missed by 0.4 eV per atom on average, and a compound carries its elements' errors in proportion.", "The states at the Fermi level are averaged over about 0.1 eV.", "A label such as Si1 counts that element's sites, in the structure's order.", "The formation energy is relative to hcp Y (ferromagnetic in r²SCAN, unlike the real metal; the moments lower that metal by about 40 meV per Y atom), fcc Cu and diamond Si.", "Our list of phases has no other structure of this formula, so none was compared."], "values": {"formation_energy_eV_per_atom": -0.452, "energy_above_hull_meV_per_atom": 79, "cohesive_energy_eV_per_atom": 4.86, "band_gap_eV": 0.0, "states_at_fermi_level_per_eV_per_atom": 0.16, "unenhanced_sommerfeld_coefficient_mJ_per_K2_per_mol_of_atoms": 0.38, "density_g_per_cm3": 4.63, "volume_Å3_per_atom": 16.96, "magnetic_order": "none", "dimensions_of_bonding": 3, "is_polar": false, "nearest_neighbours_Å": {"Cu–Si": 2.3, "Si–Si": 2.33, "Y–Si": 2.97}, "neighbours": {"Y": "10 Si at 2.97 to 3.36 Å and 4 Cu (2 at 2.98 and 2 at 3.22 Å)", "Cu": "5 Si at 2.30 to 2.39 Å and 4 Y (2 at 2.98 and 2 at 3.22 Å)", "Si1": "3 Si (1 at 2.33 and 2 at 2.55 Å), 2 Cu at 2.37 Å and 2 Y at 2.97 and 3.36 Å [2 more Si at 3.18 Å]", "Si2": "2 Cu at 2.31 and 2.39 Å, 3 Si (1 at 2.34 and 2 at 2.55 Å) and 2 Y at 3.10 Å", "Si3": "1 Cu at 2.30 Å, 2 Si at 2.36 and 2.38 Å and 6 Y (2 at 3.03, 2 at 3.04 and 2 at 3.06 Å)"}, "shortest_distances_of_other_pairs_Å": {"Y–Y": 3.91, "Cu–Cu": 3.98}, "lowest_mixture_of_other_formulas": [{"formula": "Y2CuSi3", "space_group": "Fmmm", "share_of_atoms": 0.4, "formation_energy_eV_per_atom": -0.8, "structure_is_from": "OQMD"}, {"formula": "YCu2Si2", "space_group": "I4/mmm", "share_of_atoms": 0.333, "formation_energy_eV_per_atom": -0.632, "structure_is_from": "the Materials Project"}, {"formula": "Si", "share_of_atoms": 0.267}], "energy_above_that_mixture_meV_per_atom": 79}, "structure": {"cell": {"a": 4.086, "b": 3.976, "c": 10.628, "beta": 100.71}, "sites": [["Y", "2m", 0.1651, 0, 0.3387], ["Cu", "2n", 0.3458, 0.5, 0.7776], ["Si", "2m", 0.4802, 0, 0.1082], ["Si", "2n", 0.0896, 0.5, 0.1112], ["Si", "2n", 0.2799, 0.5, 0.5575]], "relaxed_in": "r²SCAN", "before_relaxation": {"source": "a calculated one from the Alexandria database", "space_group": "P2/m", "cell": {"a": 4.101, "b": 3.979, "c": 10.699, "beta": 100.7}, "sites": [["Y", "2m", 0.1689, 0, 0.3387], ["Cu", "2n", 0.3482, 0.5, 0.7768], ["Si", "2m", 0.4788, 0, 0.1076], ["Si", "2n", 0.0854, 0.5, 0.111], ["Si", "2n", 0.2794, 0.5, 0.5577]]}}, "notes_on_the_results": {"notes": ["No lower state came from starting with parallel spins.", "Its electrons could fill whole bands, but these overlap the next by at least 0.88 eV."]}, "run_times": {"relaxation_and_ground_state": ["The learned potential PET-MAD, first guess at the structure, which DFT may not use (10 atoms): 13 s on 4 vCPUs (Intel Xeon).", "r²SCAN single point, 2 runs (10 atoms): 12 s (210 k-points, light settings) and 14 s (60 k-points, spin-polarised) on 4 vCPUs (AMD EPYC).", "r²SCAN single point, 3 runs (10 atoms): from 7 s (210 k-points, spin-polarised, light settings) to 11 s (528 k-points) on 16 vCPUs (AMD EPYC), summing to 26 s.", "r²SCAN relaxation, 2 runs (10 atoms): 10 s (240 k-points, 5 steps) and 15 s (528 k-points, 4 steps) on 16 vCPUs (AMD EPYC).", "r²SCAN single point with band energies (10 atoms, 280 k-points, bands at 366 k-points): 6 s on 16 vCPUs (AMD EPYC).", "Together these used 18 vCPU-minutes."]}}